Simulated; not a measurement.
{"formula": "GdBi2O4Br", "space_group": "P4/mmm", "property": "magnetic ordering temperature, exchange couplings and magnons", "method": {"name": "r²SCAN fit to collinear orders' energies, with a classical Monte Carlo", "program": "The DFT code and UppASD 6.0.2", "known_error": "Our tests had too few crystals with such spins to give its error."}, "notes": ["The couplings are from the energies of collinear orders, with the relaxed crystal held. 14 runs were made, in cells of up to 32 atoms. The k-meshes have 16 to 36 points.", "The Curie–Weiss temperature is much rougher than an ordering temperature, and can have the wrong sign where couplings compete.", "A coupling's neighbours are the number of such pairs that an atom of its first site has, on average.", "With the same couplings, quantum spins S would have mean-field and Curie–Weiss temperatures (S + 1)/S times as large as these classical ones.", "The model leaves out the spins' dipolar energy, which matters where they order at a few kelvin.", "The values leave out spin–orbit coupling.", "The remaining notes are on the crystal's structure and ground state.", "The gap in r²SCAN is typically 20 to 30% too narrow, by our tests.", "With spin–orbit coupling a gap in r²SCAN is usually too narrow, so it needn't be nearer the real one than the gap without.", "r²SCAN can choose the wrong magnetic order, or give one to a crystal that really has none."], "caution": "Some of these results are doubtful; see the notes after them.", "values": {"neel_temperature_K": 0.5, "mean_field_temperature_K": 1.8, "curie_weiss_temperature_K": -3.7, "model_keeps_the_order": true, "magnon_bandwidth_meV": 0.14, "fastest_magnon_speed_km_per_s": 0.049, "mean_spins_with_what_they_induce_μB": {"Gd": 7.0}, "chief_couplings": [{"pair": "Gd–Gd", "distance_Å": 3.9, "neighbours": 4, "spins": "opposed", "J_meV": -0.18}, {"pair": "Gd–Gd", "distance_Å": 5.52, "neighbours": 4, "spins": "parallel", "J_meV": -0.06}]}, "structure": {"cell": {"a": 3.904, "c": 9.291}, "sites": [["Gd", "1a", 0, 0, 0], ["Bi", "2h", 0.5, 0.5, 0.2694], ["O", "4i", 0, 0.5, 0.152], ["Br", "1b", 0, 0, 0.5]], "relaxed_in": "r²SCAN", "starting_structure": "a measured one from the Crystallography Open Database"}, "ground_state": {"method": "r²SCAN", "program": "dft", "energy_above_hull_meV_per_atom": 0, "magnetic_order": "antiferromagnetic"}, "notes_on_the_results": {"notes": ["They are fitted to E = −Σ J e·e over pairs of unit vectors, so a positive J favours parallel spins. There are 4 couplings, out to 9.3 Å, which take in those of longer bonds. Of the couplings, 2 are too small to tell from none, and taken as none. The fit misses the energies by 0.00 meV per spin, where those energies span 0.72 meV per spin.", "All of one atom's couplings add up to: Gd +0.48 meV. In such a sum each counts as positive where it favours this order. In the model, parallel spins lie 0.71 meV per spin above this order, with the structure held.", "In the model this order is stable against every small turn, so no spiral, canting or other order lies lower.", "In one direction its order has next to no stiffness, since its layers or chains are hardly coupled or since couplings cancel, and a lone layer or chain of such spins never quite orders. So the Monte Carlo's figure is only an estimate: the temperature at which the order spreads across the finite sample that was simulated, or across one of its layers. Whether and where the real crystal orders would depend on its anisotropy and on quantum fluctuations, which are left out. Couplings that oppose this order cancel 33% of those that favour it. The Monte Carlo's figure is sensitive to errors in that share.", "The magnons are from linear spin-wave theory without anisotropy. The long waves' speed in the slowest direction couldn't be settled."]}, "run_times": {"this_property": ["r²SCAN single point, 14 runs (spin-polarised): from 11 s (16 atoms, 32 k-points) to 30 s (32 atoms, 16 k-points) on 4 vCPUs, summing to 4.2 min.", "UppASD, classical Heisenberg Monte Carlo temperature scan with the model's ground state and spin waves (2 spins and 8 couplings per cell, supercells of some thousands of spins): 53 s on 16 vCPUs (AMD EPYC).", "Together these used 31 vCPU-minutes."]}}